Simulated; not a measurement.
{"formula": "FeOF3", "space_group": "P-1", "property": "refractive index and optical absorption", "method": {"name": "r²SCAN+U+rVV10 by independent particles, moved to HSE06's gap, without excitons, local fields, phonons or spin–orbit coupling", "program": "dft", "known_error": "We have no test on magnets, and in our tests on 54 other crystals with direct gaps over 1.2 eV, it missed the refractive index measured below the gap by 3% on average."}, "notes": ["In a magnet one shift for all transitions is crude, and those within an ion's own shell, which colour many such crystals, are missing. Local fields would lower the index and the absorption most for light polarised perpendicular to its layers. In our tests on four layered semiconductors, that index less the one within the layers was 0.2 to 0.6 too high, so a large birefringence may be half the real one, and a small one many times too small or of the wrong sign.", "Local fields, which are strong in an O–O pair, would lower the index most along its bond, and can halve the birefringence.", "The onsets share the error of HSE06's gap. In our tests on 44 magnetic insulators of 3d metals, HSE06 missed the measured gap, mostly an edge of absorption, by 0.7 eV on average, and was usually too wide.", "The remaining notes are on the crystal's structure and ground state.", "In our tests on five chlorides and bromides, the gap in r²SCAN with a U was up to 1.5 eV too narrow. We have tested no fluoride, whose gap may be several eV too narrow.", "r²SCAN+U+rVV10 can choose the wrong magnetic order, or give one to a crystal that really has none."], "caution": "Some of these results are doubtful; see the notes after them.", "values": {"refractive_index_at_long_wavelengths": 1.48, "electronic_permittivity": 2.2, "refractive_index_at_589_nm": 1.5, "refractive_index_at_589_nm_by_polarisation": {"at 4° from c": 1.43, "nearly perpendicular to the bc plane": 1.5, "perpendicular to the ac plane": 1.58}, "birefringence_at_long_wavelengths": 0.137, "birefringence_at_589_nm": 0.144, "abbe_number": 27, "onset_of_direct_absorption_at_1_per_μm_eV": 2.92, "onset_above_band_gap_eV": 0.01, "onset_of_direct_absorption_at_10_per_μm_eV": 6.22, "direct_absorption_at_589_nm_per_μm": 0, "efficiency_of_an_ideal_solar_cell_0.5_μm_thick_by_direct_absorption_percent": 2.2}, "structure": {"cell": {"a": 3.848, "b": 6.019, "c": 6.687, "alpha": 104.13, "beta": 90.23, "gamma": 90.03}, "sites": [["Fe", "2i", -0.0002, 0.2508, -0.0013], ["O", "2i", 0.496, 0.102, 0.536], ["F", "2i", 0.001, 0.0525, 0.1903], ["F", "2i", 0.0015, 0.5514, 0.1928], ["F", "2i", 0.5001, 0.7487, 0.9981]], "relaxed_in": "r²SCAN+U+rVV10 (U = 2.5 eV on Fe)", "starting_structure": "a calculated one from the Alexandria database"}, "ground_state": {"method": "r²SCAN+U+rVV10", "program": "dft", "energy_above_hull_meV_per_atom": 64, "magnetic_order": "antiferromagnetic"}, "notes_on_the_results": {"notes": ["Every transition is moved up by 1.41 eV, which makes the least direct gap 2.91 eV, as in HSE06. That is also its band gap, to within 0.02 eV.", "The transition across r²SCAN+U+rVV10's least direct gap is forbidden or nearly so: its Kane energy 2|p|²/m is under 0.01 eV. No transition at that point up to 3.0 eV higher has a mean Kane energy of 1 eV.", "Some polarisation reaches 1 per μm at 2.91 eV, but from 3.20 to 3.83 eV none does, and only at 5.51 eV do they all. The first polarisation lies at 43° from c and the last nearly perpendicular to the ab plane, 36° apart. In between, the strongest absorption falls back to 0.00 per μm, at 3.34 eV.", "Up to 10 eV, the mean ε₂, smoothed, has peaks of 2.7 at 6.8 eV, 2.7 at 7.5 eV, 1.8 at 8.7 eV and 2.0 at 9.2 eV.", "Sunlight (AM1.5G) offers 2.4 mA/cm² above the band gap of 2.91 eV, of which a film 500 nm thick on a mirror, with no reflection at its front, absorbs 0.9. With only the radiative loss of a perfect absorber with that gap, a film's efficiency would be 2.2%.", "A weaker band lies below the main absorption, and the onset at 1 per μm may be either's.", "The remaining notes are on the crystal's structure and ground state.", "The crystal's structure is within 0.1 Å of space group P2/m.", "The crystal holds O₂ or O₃ units that are hardly reduced. They gain from oxygen's fitted energy without having reacted, so it looks more stable than it is."]}, "run_times": {"this_property": ["HSE06 single point with band energies (20 atoms, 3×3×3 k-mesh, bands at 10 k-points, spin-polarised): 67 s on 16 vCPUs (AMD EPYC).", "r²SCAN+U+rVV10 single point with independent-particle optics, 2 runs (20 atoms, 144 k-points, spin-polarised): 53 s (1 k-point for the optics, 50 empty bands) and 23 min (83 empty bands) on 16 vCPUs (AMD EPYC).", "Together these used 6.8 vCPU-hours."]}}